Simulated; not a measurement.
{"formula": "C10H12Cl2N2", "space_group": "P2_1/c", "property": "refractive index and optical absorption", "method": {"name": "r²SCAN+rVV10 by independent particles, moved to HSE06's gap, without excitons, local fields, phonons or spin–orbit coupling", "program": "dft", "known_error": "In our tests on three crystals of molecules or rare-gas atoms the refractive index was 6 to 9% too high, partly because their relaxed cells are denser than the measured ones."}, "notes": ["Local fields, which are strong in a molecule or a molecular ion, would lower the index most along its bonds, and can halve the birefringence.", "The onsets rest on HSE06's gap, which is too narrow in such crystals, and leave out excitons, which lower a real edge and so take back much of that error, or reverse it. In our two tests, that gap lay 0.3 and 0.4 eV above the measured edge of absorption.", "Coordinates of k are in the reciprocal axes of the conventional cell.", "The remaining notes are on the crystal's structure and ground state.", "In a crystal of molecules, the gap in r²SCAN+rVV10 was typically 35 to 45% narrower than by G₀W₀ in our tests."], "values": {"refractive_index_at_long_wavelengths": 1.84, "electronic_permittivity": 3.39, "refractive_index_at_589_nm": 1.91, "refractive_index_at_589_nm_by_polarisation": {"nearly perpendicular to the ab plane": 1.84, "along b": 1.9, "at 6° from a": 1.98}, "birefringence_at_long_wavelengths": 0.12, "birefringence_at_589_nm": 0.147, "abbe_number": 15, "onset_of_direct_absorption_at_1_per_μm_eV": 3.63, "onset_above_band_gap_eV": 0.01, "onset_of_direct_absorption_at_10_per_μm_eV": 3.64, "direct_absorption_at_589_nm_per_μm": 0, "efficiency_of_an_ideal_solar_cell_0.5_μm_thick_by_direct_absorption_percent": 0.8}, "structure": {"cell": {"a": 8.54, "b": 5.073, "c": 12.144, "beta": 102.38}, "sites": [["C", "4e", 0.0622, 0.1516, 0.3664], ["C", "4e", 0.0844, 0.5061, 0.5025], ["C", "4e", 0.1038, 0.6369, 0.1395], ["C", "4e", 0.1545, 0.332, 0.4358], ["C", "4e", 0.1734, 0.696, 0.5754], ["H", "4e", 0.1179, 0.0178, 0.3166], ["H", "4e", 0.1771, 0.4954, 0.1946], ["H", "4e", 0.2823, 0.1615, 0.9394], ["H", "4e", 0.369, 0.7437, 0.5], ["H", "4e", 0.396, 0.6264, 0.1284], ["H", "4e", 0.4068, 0.546, 0.6137], ["N", "4e", 0.3439, 0.7156, 0.5802], ["Cl", "4e", 0.445, 0.7172, 0.8518]], "relaxed_in": "r²SCAN+rVV10", "starting_structure": "a measured one from the Crystallography Open Database"}, "ground_state": {"method": "r²SCAN+rVV10", "program": "dft", "energy_above_hull_meV_per_atom": 150, "magnetic_order": "none"}, "notes_on_the_results": {"notes": ["Every transition is moved up by 0.67 eV, which makes the least direct gap 3.63 eV, as in HSE06. That is also its band gap, to within 0.02 eV.", "The transition across r²SCAN+rVV10's least direct gap, at a point near k = (0.48, 0.46, 0.01), is weak: its Kane energy 2|p|²/m is 0.62 eV, as a mean over polarisations. That is summed over the 2 transitions within about 0.03 eV of the lowest. The first transition at that point whose mean Kane energy is 1 eV or more lies 1.00 eV higher. But absorption is strong just above that gap, so the transition across the least direct gap doesn't describe the edge.", "Some polarisation reaches 1 per μm at 3.63 eV, and at 4.57 eV all of them do, a spread of 0.94 eV. The first polarisation lies along a and the last at 6° from c, 84° apart.", "Up to 11 eV, the mean ε₂, smoothed by 0.1 eV, has peaks of 1.4 at 3.7 eV, 8.4 at 4.8 eV, 2.9 at 5.8 eV and 3.3 at 8.0 eV."]}, "run_times": {"this_property": ["HSE06 single point with band energies (52 atoms, 18 k-points, bands at 9 k-points): 31 s on 16 vCPUs (AMD EPYC).", "r²SCAN+rVV10 single point with independent-particle optics (52 atoms, 36 k-points, 18-point k-mesh for the optics, 201 bands, k·p interpolation between the k-points): 22 s on 16 vCPUs (AMD EPYC).", "r²SCAN+rVV10 single point with independent-particle optics (52 atoms, 36 k-points, 1 k-point for the optics, 73 empty bands): 22 s on 16 vCPUs (AMD EPYC).", "Together these used 20 vCPU-minutes."]}}